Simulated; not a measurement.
{"formula": "Y2Pd4GaAl3", "space_group": "P-4m2", "property": "orbital make-up of the electronic states", "method": {"name": "r²SCAN, with Löwdin's projections of the states", "program": "our DFT code", "known_error": "In our tests on 61 crystals, our DFT code and VASP agreed within 0.05 eV on a centre and 1 point on a share nine times in ten, but another choice of orbitals often changes a share by 10 to 60% of itself, and typically moves a centre by 0.1 eV, or by 0.3 for an early metal's d and 0.7 for a metal's p."}, "notes": ["Our DFT code projects the states on free atoms' orbitals, made orthogonal by Löwdin's method, and our own script averages over energy, so counts and shares are approximate.", "A shell's centre is the mean energy of the middle 80% of its filled states, over all its element's atoms, and its marks are the means around their 10% and 90% points. Its count includes its share of the bonds, so a formally empty shell has one too.", "Energies are from the Fermi level, and states are counted down to −12 eV, or −17 for Y 4d, Ga 4s, Ga 4p and Al 3p. A shell may have gaps between its marks, so its centre is a mean and needn't be a level. Weight in a distant band can pull a mark far out, and the centre too.", "Densities of states are of both spins, and are converged to about 5%, except beside narrow peaks and in dips. Those at the Fermi level are averaged over about 0.1 eV, so beside a steep edge they take in its tail.", "The rest of the states lies in shells that aren't named, such as most elements' outer s, or in no orbital, as between the atoms. Most metals' empty p shells aren't projected on, so their neighbours' counts and shares take in part of that weight.", "The d shell of Y is wide enough to take in part of the neighbours' states, so its weight in the filled states and at the Fermi level can be too high."], "structure": {"cell": {"a": 4.266, "c": 10.088}, "sites": [["Y", "2g", 0, 0.5, 0.2511], ["Pd", "1a", 0, 0, 0], ["Pd", "1b", 0.5, 0.5, 0], ["Pd", "2g", 0, 0.5, 0.6334], ["Ga", "1c", 0.5, 0.5, 0.5], ["Al", "1d", 0, 0, 0.5], ["Al", "2g", 0, 0.5, 0.8734]], "relaxed_in": "r²SCAN", "starting_structure": "a calculated one from the Alexandria database"}, "values": {"filled_shells": {"Y 4d": {"electrons_per_atom": 1.9, "centre_eV": -2.28, "lower_mark_eV": -6.0, "upper_mark_eV": -0.2}, "Pd 4d": {"electrons_per_atom": 9.3, "centre_eV": -3.78, "lower_mark_eV": -5.1, "upper_mark_eV": -2.5}, "Ga 4s": {"electrons_per_atom": 1.1, "centre_eV": -6.81, "lower_mark_eV": -8.8, "upper_mark_eV": -1.8}, "Ga 4p": {"electrons_per_atom": 2.3, "centre_eV": -3.03, "lower_mark_eV": -6.4, "upper_mark_eV": -0.3}, "Al 3p": {"electrons_per_atom": 2.2, "centre_eV": -2.86, "lower_mark_eV": -5.9, "upper_mark_eV": -0.3}}, "states_at_the_fermi_level_per_eV_per_atom": 0.6, "mean_states_per_eV_per_atom_in_ranges_from_the_fermi_level": {"−1.5 to 0 eV": 0.47, "−0.3 to 0 eV": 0.69, "0 to 0.3 eV": 0.57, "0 to 1.5 eV": 0.45}, "shares_at_the_fermi_level_percent": {"Y 4d": 33, "Al 3p": 29, "Pd 4d": 17, "Ga 4p": 9, "Ga 4s": 1, "the rest": 11}, "states_at_the_fermi_level_per_eV_per_atom_of_its_element": {"Y 4d": 1.0, "Pd 4d": 0.26, "Ga 4s": 0.034, "Ga 4p": 0.55, "Al 3p": 0.58}}, "ground_state": {"method": "r²SCAN", "program": "our DFT code", "energy_above_hull_meV_per_atom": 57, "magnetic_order": "none"}, "notes_on_the_results": {"notes": ["Within 1.5 eV of the Fermi level the density of states, per eV and atom and averaged over about 0.1 eV, is highest (0.73) at −0.20 eV. It stays above half of that from −1.28 to +0.93 eV. Within 1.5 eV of the Fermi level it is lowest (0.28) at −1.45 eV."]}, "run_times": {"this_property": ["Our DFT code, r²SCAN single point with density of states (10 atoms, 256 k-points, 1,792-point k-mesh for the density of states): 30 s on 16 vCPUs (AMD EPYC)."]}}